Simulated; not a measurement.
{"formula": "SrMnRhO6", "space_group": "P312", "property": "band gap and magnetic moments under pressure", "method": {"name": "r²SCAN, from cells of slightly less and more volume with the shape and atoms relaxed, at 0 K", "program": "dft", "known_error": "In our tests of r²SCAN on nine mostly stiff crystals without moments, the gap's dE/d ln V was on average 1.0 eV from the measured one and its dE/dP 7 meV per GPa, though a soft crystal's error per GPa can be many times that, and those tests say nothing of a magnet's slopes."}, "notes": ["The remaining notes are on the crystal's structure and ground state.", "r²SCAN can choose the wrong magnetic order, or give one to a crystal that really has none."], "caution": "The crystal's structure or ground state is in some doubt; see the notes after the results.", "values": {"gap_slope_with_pressure_meV_per_GPa": null, "gap_slope_with_log_volume_eV": null, "least_direct_gap_slope_with_log_volume_eV": null, "log_moment_slope_with_log_volume": 0.34, "hydrostatic_bulk_modulus_GPa": 99.2}, "structure": {"cell": {"a": 5.054, "c": 5.34}, "sites": [["Sr", "1a", 0, 0, 0], ["Mn", "1d", "1/3", "2/3", 0.5], ["Rh", "1f", "2/3", "1/3", 0.5], ["O", "6l", 0.0074, 0.3835, 0.6963]], "relaxed_in": "r²SCAN", "starting_structure": "a calculated one from the Alexandria database"}, "ground_state": {"method": "r²SCAN", "program": "dft", "energy_above_hull_meV_per_atom": 80, "band_gap_eV": 0.06, "magnetic_order": "ferrimagnetic"}, "notes_on_the_results": {"notes": ["With 1% less and more volume (steps of 0.01 in ln V), and the shape and atoms relaxed, in the same magnetic order, the pressure changes by +1.01 and −0.97 GPa, which is a bulk modulus of 99.2 GPa. Each 1% of volume changes a by 0.17% and c by 0.66%.", "The r²SCAN gap falls under 0.05 eV, which counts as none, when squeezed, so no slope is given. From the squeezed cell to the stretched one, the conduction bands begin 0.045, 0.057 and 0.069 eV above the top of the valence bands.", "The integral of the spin density's size, which is 0.60 μB per atom, changes by −0.34% when squeezed and by +0.34% when stretched, so d ln m/d ln V is 0.34.", "The remaining notes are on the crystal's structure and ground state.", "Without a U, the gap in r²SCAN of a compound with moments on an open d shell can be several times too narrow.", "The ground state leaves out spin–orbit coupling, which is strong on Rh, and can change or remove the moments, and with them the order and any gap."]}, "run_times": {"this_property": ["r²SCAN relaxation in a fixed cell, 5 runs (9 atoms, 900 k-points, spin-polarised): from 12 s (1 step) to 27 s (3 steps) on 16 vCPUs (AMD EPYC), summing to 97 s.", "r²SCAN single point with band energies, 3 runs (9 atoms, 900 k-points, spin-polarised): from 20 s to 25 s (both of those: bands at 235 k-points) on 16 vCPUs (AMD EPYC), summing to 67 s.", "Together these used 44 vCPU-minutes."]}}